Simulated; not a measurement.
{"formula": "Ba2CaLa", "space_group": "P4mm", "property": "electric field gradients and quadrupole couplings", "method": {"name": "r²SCAN", "program": "dft", "known_error": "These runs use the DFT code's usual PAW data, as the ground state did."}, "notes": ["The gradients are for atoms at rest. Vzz is the tensor's principal value of largest size. A coupling is the size of eQVzz/h, for the isotope's tabulated quadrupole moment Q (Stone, IAEA, INDC(NDS)-0833, 2021). A site's number counts its element's sites in the structure's order.", "The gradients are those of the magnetic state, whose order, uneven filling of the orbitals or slight distortion can give a site a gradient or an asymmetry that the structure's symmetry forbids. Where it makes a site's atoms differ, the largest is given. An NQR line leaves out the hyperfine field of that order, which would split it.", "The remaining notes are on the crystal's structure and ground state.", "r²SCAN can give a metal moments that are too large, or that the real one lacks, and can choose the wrong order."], "caution": "Some of these results are doubtful; see the notes after them.", "values": {"sites": {"Ba1": {"Vzz_1e21_V_per_m2": -2.51, "asymmetry": 0.0, "isotope": "137Ba", "quadrupole_coupling_size_MHz": 14.3, "highest_NQR_line_MHz": 7.16}, "Ba2": {"Vzz_1e21_V_per_m2": -4.93, "asymmetry": 0.0, "isotope": "137Ba", "quadrupole_coupling_size_MHz": 28.2, "highest_NQR_line_MHz": 14.1}, "Ca": {"Vzz_1e21_V_per_m2": 0.9, "asymmetry": 0.0, "isotope": "43Ca", "quadrupole_coupling_size_MHz": 0.892, "highest_NQR_line_MHz": 0.191}, "La": {"Vzz_1e21_V_per_m2": 6.33, "asymmetry": 0.0, "Vzz_axis": "along c", "isotope": "139La", "quadrupole_coupling_size_MHz": 31.5, "highest_NQR_line_MHz": 6.76}}}, "structure": {"cell": {"a": 4.439, "c": 10.753}, "sites": [["Ba", "1a", 0, 0, 0], ["Ba", "1b", 0.5, 0.5, 0.3265], ["Ca", "1a", 0, 0, 0.5721], ["La", "1b", 0.5, 0.5, 0.7594]], "relaxed_in": "r²SCAN", "starting_structure": "a calculated one from the Alexandria database"}, "ground_state": {"method": "r²SCAN", "program": "dft", "energy_above_hull_meV_per_atom": null, "magnetic_order": "ferromagnetic"}, "notes_on_the_results": {"notes": ["At Ba1, Ba2 and Ca, a coarser mesh of k-points may change the gradient by up to a quarter, or by 0.04 × 10²¹ V/m² where it is small.", "The remaining notes are on the crystal's structure and ground state.", "We don't give the energy above the hull, which is in doubt."]}, "run_times": {"this_property": ["r²SCAN single point with electric field gradients (4 atoms, 4,732 k-points, spin-polarised): 1.9 min on 16 vCPUs (Intel Xeon).", "r²SCAN single point with electric field gradients on a coarser k-mesh as a check (4 atoms, 1,960 k-points, spin-polarised): 5.5 min on 4 vCPUs (Intel Xeon).", "Together these used 53 vCPU-minutes."]}}